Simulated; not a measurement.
{"formula": "Zr4FeCoAs2", "space_group": "Pm", "property": "magnetic ground state among collinear orders", "method": {"name": "r²SCAN", "program": "dft", "known_error": "On metals of V to Ni other than oxides and halides in our tests, it told rightly whether a magnet has a net moment or is an antiferromagnet in 82 of 96, made strong magnets' net moments 14% too large on average, and gave moments to 13 of 22 that have no magnetic order. Its competing phases and elements may have used any of our builds. Put on one zero, their energies agreed within 0.13 meV per atom in nine of ten, but about one magnetic run in fifty ended in another state."}, "notes": ["The moments are spins alone, and a site's is that within a sphere whose radius is about 0.4 of its atom's shortest bond.", "A label such as Zr1 counts that element's sites, in the structure's order.", "r²SCAN puts the magnetic metals Cr, Fe and Co too low in energy beside many of their compounds, so one that has been made can seem unstable, most of all where that element is among its competing phases.", "Plain r²SCAN's moments in the antiferromagnetic metals that we tested were about right where the measured ones are large, but 1 to 2 μB too high where those are about 2 μB or less. Plain r²SCAN also gives moments, small or large, to many metals that have no magnetic order."], "caution": "Some of these results are doubtful; see the notes after them.", "values": {"magnetic_order": "antiferromagnetic", "kind_of_order_is_decided_in_this_method": true, "net_moment_μB_per_formula_unit": 0.0, "site_moments_μB": {"Zr1": [0.06, -0.06], "Zr2": [0.04, -0.04], "Zr3": [0.15, -0.15], "Zr4": [0.13, -0.13], "Fe": [2.17, -2.17], "Co": [0.44, -0.44]}, "list_of_orders": [{"order": "the ground state's order (spins opposed in none of the Fe–Fe pairs at 3.69 Å, all of the Co–Fe pairs at 4.31 Å, none at 4.55 Å, all at 4.61 Å and none of the Fe–Fe pairs at 5.39 Å)", "energy_meV_per_magnetic_atom": -25}, {"order": "spins opposed in none of the Fe–Fe pairs at 3.69 Å, all of the Co–Fe pairs at 4.31 Å, all at 4.55 Å, none at 4.61 Å and all of the Fe–Fe pairs at 5.39 Å (0.6 μB on Co)", "energy_meV_per_magnetic_atom": -1.3}, {"order": "parallel spins on Fe with Co opposed", "energy_meV_per_magnetic_atom": 0}, {"order": "spins opposed in all of the Fe–Fe pairs at 3.69 Å, half of the Co–Fe pairs at 4.31 Å, half at 4.55 Å, half at 4.61 Å and all of the Fe–Fe pairs at 5.39 Å (1.0 μB on Co)", "energy_meV_per_magnetic_atom": 53}]}, "structure": {"cell": {"a": 5.388, "b": 3.688, "c": 7.643, "beta": 109.68}, "sites": [["Zr", "1a", 0, 0, 0], ["Zr", "1a", 0.4587, 0, 0.4663], ["Zr", "1b", 0.064, 0.5, 0.6347], ["Zr", "1b", 0.5361, 0.5, 0.1211], ["Fe", "1a", 0.3892, 0, 0.8431], ["Co", "1b", 0.1367, 0.5, 0.2646], ["As", "1a", 0.8977, 0, 0.3437], ["As", "1b", 0.6354, 0.5, 0.7647]], "relaxed_in": "r²SCAN", "starting_structure": "a calculated one from the Open Quantum Materials Database"}, "ground_state": {"method": "r²SCAN", "program": "dft", "energy_above_hull_meV_per_atom": 99}, "notes_on_the_results": {"notes": ["By their coarse meshes of k-points, the list's energies can be several meV off.", "Spins are parallel out to 7.38 Å, and opposed in all of the Fe–Fe pairs at 7.64 Å and in all at 7.73 Å. The spins form alternating (001) layers, 7.2 Å apart.", "This is the lowest state found from 16 collinear starts. The list's distances and energies, per Fe, are from rougher runs with fewer k-points, on the structure relaxed from parallel spins. With the full k-points, and relaxed only where that promised a gain, this state lies 23 meV per Fe below the state whose large Fe spins are parallel. Relaxing this order promised next to no gain, so its structure is the one to which the parallel start relaxed. The list leaves out further states, from +17.5 up."]}}